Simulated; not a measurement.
{"formula": "Hf4Co4Ge7", "space_group": "I4/mmm", "property": "plasma frequency and Fermi velocity", "method": {"name": "r²SCAN", "program": "The DFT code and BoltzTraP2 26.3.1", "known_error": "In our tests on 28 metals, its plasma frequencies missed the measured ones by 13% in the median and were mostly too high, most of all in the magnets Fe and FeSn, at 1.7 and 2.6 times the measured."}, "notes": ["BoltzTraP2 interpolated the bands from 2132 irreducible k-points. The sums over the Fermi surface are at 300 K, without spin–orbit coupling. The plasma frequency is Drude's, unscreened. All electrons are taken to have one mean free path λ, which isn't calculated. Correlations that make electrons heavier are left out.", "The remaining notes are on the crystal's structure and ground state.", "r²SCAN puts the magnetic metals Cr, Fe and Co too low in energy beside many of their compounds, so one that has been made can seem unstable, most of all where that element is among its competing phases."], "values": {"plasma_frequency_eV": 2.08, "rms_fermi_velocity_1e5_m_per_s": 2.22, "resistivity_times_mean_free_path_1e-16_ohm_m2": 28.5, "lowest_plasma_frequency_eV": 1.61, "highest_plasma_frequency_eV": 2.8, "resistivity_times_mean_free_path_along_best_axis_1e-16_ohm_m2": 17.3, "resistivity_times_mean_free_path_along_worst_axis_1e-16_ohm_m2": 42.0}, "structure": {"cell": {"a": 13.092, "c": 5.165}, "sites": [["Hf", "8h", 0.3611, 0.3611, 0], ["Hf", "8i", 0.1957, 0, 0], ["Co", "16k", 0.1485, 0.6485, 0.25], ["Ge", "4e", 0, 0, 0.2507], ["Ge", "8h", 0.2073, 0.2073, 0], ["Ge", "8i", 0.406, 0, 0], ["Ge", "8j", 0.2078, 0.5, 0]], "relaxed_in": "r²SCAN", "starting_structure": "a calculated one from the Materials Project"}, "ground_state": {"method": "r²SCAN", "program": "dft", "energy_above_hull_meV_per_atom": 16, "magnetic_order": "none"}, "notes_on_the_results": {"notes": ["The plasma frequency is 1.61 eV in the ab plane and 2.80 along c, with a root mean square of 2.08. On their own k-mesh, these sums have 0.50 states per eV and atom at the Fermi level.", "The resistivity times λ is 42.0 × 10⁻¹⁶ Ω m² in the ab plane and 17.3 along c, with a harmonic mean of 28.5."]}, "run_times": {"this_property": ["r²SCAN single point with band energies, 15 runs (30 atoms, 160 k-points): from 40 s (bands at 26 k-points) to 3.2 min (bands at 533 k-points) on 16 vCPUs, summing to 33 min.", "BoltzTraP2, band interpolation and Boltzmann transport, 6 runs (30 atoms, 11 bands): from 4 s (26 irreducible k-points) to 47 s (2,132 irreducible k-points) on 4 vCPUs (AMD EPYC), summing to 77 s.", "Together these used 8.9 vCPU-hours."]}}